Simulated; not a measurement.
{"formula": "Ca2MnO4", "space_group": "I4/mmm", "property": "dielectric response", "method": {"name": "r²SCAN+U (U = 1.7 eV on Mn) finite displacements for the vibrations and the Born charges, by forces and Berry phases, and HSE06 perturbation theory for the electronic permittivity, at 0 K, in its magnetic order and averaged over that order's domains", "program": "dft", "known_error": "In our tests of this method on magnetic insulators in which HSE06 gave a value, most of them with a U, the electronic permittivity was typically 5% from the measured one (12 crystals, whose mean errors reached 10%), and the static one typically 7% (15, many measured at room temperature, whose mean errors reached 21%)."}, "notes": ["Perturbation theory here doesn't take r²SCAN with spin, so the electronic permittivity is HSE06's, on the same structure.", "The indices and the reflectance, at normal incidence, hold well below the gap and above the vibrations, and the polarisability is by Clausius and Mossotti's relation. A single permittivity is a mean over directions, and the single index and the reflectance follow from the mean electronic permittivity. The principal indices are listed lowest first, and the birefringence is their spread.", "Tensors have x along a and y in the plane of a and b, and a Born tensor is that of the atom at its site's listed position, with a row for each direction of the field. An element's sites are numbered in the structure's order.", "The listed frequencies are harmonic, at Γ and transverse, with each degenerate set given once. Stability away from Γ wasn't calculated.", "The remaining notes are on the crystal's structure and ground state.", "A real form can lie above another if it is made at high pressure or temperature. DFT can also misrank two forms, as r²SCAN puts rutile above anatase, and hcp Co above bcc.", "In our tests on oxides, the gap in r²SCAN with a U missed measured ones by 0.5 eV on average, and was about as often too wide as too narrow.", "r²SCAN+U can choose the wrong magnetic order, or give one to a crystal that really has none."], "caution": "Some of these results are doubtful; see the notes after them.", "structure": {"cell": {"a": 3.692, "c": 11.815}, "sites": [["Ca", "4e", 0, 0, 0.3547], ["Mn", "2a", 0, 0, 0], ["O", "4c", 0, 0.5, 0], ["O", "4e", 0, 0, 0.1628]], "relaxed_in": "r²SCAN+U (U = 1.7 eV on Mn)", "starting_structure": "a calculated one from the Materials Project"}, "values": {"static_permittivity": 23.0, "electronic_permittivity": 4.92, "ionic_permittivity": 18.1, "refractive_index": 2.22, "principal_refractive_indices": [2.191, 2.23, 2.23], "birefringence": 0.039, "reflectance_below_the_gap": 0.143, "electronic_polarisability_Å3_per_formula_unit": 10.9, "static_permittivity_tensor": [[27.1, 0, 0], [0, 27.1, 0], [0, 0, 14.9]], "electronic_permittivity_tensor": [[4.97, 0, 0], [0, 4.97, 0], [0, 0, 4.8]], "born_charges_e": [{"site": "Ca", "mean": 2.48, "tensor": [[2.34, 0, 0], [0, 2.34, 0], [0, 0, 2.76]]}, {"site": "Mn", "mean": 5.62, "tensor": [[6.39, 0, 0], [0, 6.39, 0], [0, 0, 4.08]]}, {"site": "O1", "mean": -2.89, "tensor": [[-1.66, 0, 0], [0, -5.82, 0], [0, 0, -1.19]]}, {"site": "O2", "mean": -2.4, "tensor": [[-1.79, 0, 0], [0, -1.79, 0], [0, 0, -3.61]]}], "infrared_active_frequencies_cm-1": [167, 264, 274, 352, 400, 511, 634], "permittivity_that_each_adds": [8.77, 1.23, 0.03, 4.07, 1.36, 0.78, 1.89], "other_optical_frequencies_cm-1": [157, 287, 298, 318, 598], "highest_polar_longitudinal_frequency_cm-1": 868}, "ground_state": {"method": "r²SCAN+U", "program": "dft", "energy_above_hull_meV_per_atom": 7, "magnetic_order": "antiferromagnetic"}, "notes_on_the_results": {"notes": ["Of the 18.1 that the ions add to the mean permittivity, 8.77 comes from the vibration at 167 cm⁻¹ (kinetic energy 56% Ca, 34% O and 11% Mn), 4.07 from that at 352 cm⁻¹ (51% Mn and 48% O) and 1.89 from that at 634 cm⁻¹ (94% O). The polar vibrations' mean frequency, weighted by what each adds and taken over inverse squares, is 218 cm⁻¹.", "The lowest optical vibration's kinetic energy is 96% Ca, and the highest one's 94% O.", "Where the gap without exact exchange is narrow or closed, as it is here, HSE06's electronic permittivity can be far off.", "The structure's symmetry forbids piezoelectricity.", "For comparison, the crystal was relaxed again and calculated wholly in PBEsol, with a U of 3.9 eV on Mn. Its volume there is 0.9% smaller. That gives a mean electronic permittivity of 6.03 and a static one of 26.0, with the lowest vibration at 147 cm⁻¹. That relaxation, and any run in PBEsol with phonons or Berry phases, count in this record's times, but not in its values.", "The remaining notes are on the crystal's structure and ground state.", "The crystal lies 7 meV per atom above another structure of this formula, one from the Materials Project in space group I4_1/acd."]}, "run_times": {"this_property": ["r²SCAN+U finite-difference Γ-point phonons with their ground state (14 atoms, 144 k-points, spin-polarised): 5.8 min on 16 vCPUs (AMD EPYC).", "r²SCAN+U single point with Berry-phase polarisation, 11 runs (14 atoms, 7×7×7 k-mesh, spin-polarised): 43 s to 2.0 min each on 16 vCPUs (AMD EPYC), summing to 13 min.", "HSE06 single point (14 atoms, 75 k-points, spin-polarised): 31 s on 16 vCPUs (AMD EPYC).", "HSE06 DFPT permittivity and Born charges with their ground state (14 atoms, 75 k-points, spin-polarised): 15 min on 32 vCPUs (AMD EPYC).", "PBEsol+U single point, 2 runs (14 atoms, spin-polarised): 11 s (75 k-points) and 15 s (256 k-points) on 4 vCPUs (AMD EPYC).", "PBEsol+U relaxation (14 atoms, 75 k-points, spin-polarised, 5 steps): 15 s on 4 vCPUs (AMD EPYC).", "PBEsol+U single point with band energies (14 atoms, 256 k-points, bands at 85 k-points, spin-polarised): 13 s on 16 vCPUs (AMD EPYC).", "PBEsol+U single point with band energies (14 atoms, 256 k-points, bands at 16 k-points, spin-polarised): 18 s on 4 vCPUs (AMD EPYC).", "PBEsol+U DFPT Γ-point phonons, permittivity and Born charges with their ground state (14 atoms, 144 k-points, 288-point k-mesh for the field's response in a reduced basis, spin-polarised): 6.7 min on 16 vCPUs (AMD EPYC).", "Together these used 15 vCPU-hours."]}}